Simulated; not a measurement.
{"formula": "Sc4FeGa12", "space_group": "Im-3m", "property": "relaxed structure and formation energy", "method": {"name": "r²SCAN", "program": "dft", "known_error": "On magnetic metals in our tests, it missed measured formation enthalpies by 0.08 eV per atom and volumes by 2% on average. Its competing phases and elements may have used any of our builds. Put on one zero, their energies agreed within 0.13 meV per atom in nine of ten, but about one magnetic run in fifty ended in another state."}, "notes": ["A learned potential took the relaxation's first steps, and DFT finished it. No distortion of lower symmetry was looked for, except any that an order of spins or orbitals brings, so the crystal may be unstable against one.", "The hull is built from a list of measured and predicted phases of these elements, in the same method. Most of those were relaxed by a learned potential and then loosely by DFT, which in a few left the potential's cell as it was.", "In our tests the cohesive energies of 22 transition metals missed by 0.4 eV per atom on average, and a compound carries its elements' errors in proportion.", "The states at the Fermi level are averaged over about 0.1 eV.", "A label such as Ga1 counts that element's sites, in the structure's order.", "The formation energy is relative to hcp Sc (ferromagnetic in r²SCAN, unlike the real metal; the moments lower that metal by about 40 meV per Sc atom), ferromagnetic bcc Fe and α-Ga.", "Our list of phases has no other structure of this formula, so none was compared.", "r²SCAN puts the magnetic metals Cr, Fe and Co too low in energy beside many of their compounds, so one that has been made can seem unstable, most of all where that element is among its competing phases. In our tests, the formation energies of CoSb, Co₂P, Zr₂Co, HfCo₂, FeGe, FeSi and Cr₃Si lay about 0.1 to 0.2 eV per atom above measured ones, but those of Pt's alloys with Cr or Fe (CrPt₃, FePt, FePt₃ and Fe₃Pt) lay about as far below.", "r²SCAN can give a metal moments that are too large, or that the real one lacks, and can choose the wrong order."], "structure": {"cell": {"a": 8.275}, "sites": [["Sc", "8c", 0.25, 0.25, 0.25], ["Fe", "2a", 0, 0, 0], ["Ga", "12d", 0.25, 0, 0.5], ["Ga", "12e", 0.2866, 0, 0]], "relaxed_in": "r²SCAN", "before_relaxation": {"source": "a calculated one from the Alexandria database", "space_group": "Im-3m", "cell": {"a": 8.337}, "sites": [["Sc", "8c", 0.25, 0.25, 0.25], ["Fe", "2a", 0, 0, 0], ["Ga", "12d", 0.25, 0, 0.5], ["Ga", "12e", 0.2835, 0, 0]]}}, "values": {"formation_energy_eV_per_atom": -0.478, "energy_above_hull_meV_per_atom": 15, "cohesive_energy_eV_per_atom": 3.7, "band_gap_eV": 0.0, "states_at_fermi_level_per_eV_per_atom": 0.31, "unenhanced_sommerfeld_coefficient_mJ_per_K2_per_mol_of_atoms": 0.74, "density_g_per_cm3": 6.28, "volume_Å3_per_atom": 16.67, "magnetic_order": "ferromagnetic", "kind_of_order_is_decided_in_this_method": true, "net_moment_μB_per_formula_unit": 1.67, "dimensions_of_bonding": 3, "is_polar": false, "nearest_neighbours_Å": {"Fe–Ga": 2.37, "Ga–Ga": 2.72, "Sc–Ga": 2.93}, "neighbours": {"Sc": "12 Ga (6 at 2.93 and 6 at 2.94 Å) [cuboctahedron]", "Fe": "6 Ga at 2.37 Å [octahedron]", "Ga1": "8 Ga (4 at 2.72 and 4 at 2.93 Å) and 4 Sc at 2.93 Å [cuboctahedron]", "Ga2": "1 Fe at 2.37 Å, 4 Ga at 2.72 Å and 4 Sc at 2.94 Å"}, "shortest_distances_of_other_pairs_Å": {"Sc–Fe": 3.58}, "lowest_mixture_of_other_formulas": [{"formula": "ScGa3", "space_group": "Pm-3m", "share_of_atoms": 0.784, "formation_energy_eV_per_atom": -0.513, "structure_is_from": "the Materials Project"}, {"formula": "ScFe6Ga6", "space_group": "Immm", "share_of_atoms": 0.128, "formation_energy_eV_per_atom": -0.275, "structure_is_from": "the Materials Project"}, {"formula": "ScGa2", "space_group": "Imma", "share_of_atoms": 0.088, "formation_energy_eV_per_atom": -0.624, "structure_is_from": "the Materials Project"}], "energy_above_that_mixture_meV_per_atom": 15}, "notes_on_the_results": {"notes": ["The relaxed crystal is itself among the listed phases, one from Alexandria."]}, "run_times": {"relaxation_and_ground_state": ["The learned potential PET-OMat, first guess at the structure, which DFT may not use (17 atoms): 6 s on 4 vCPUs (Intel Xeon).", "r²SCAN single point, 8 runs: from 13 s (17 atoms, 6×6×6 k-mesh, spin-polarised, light settings) to 3.3 min (34 atoms, 108 k-points, spin-polarised, light settings) on 4 vCPUs, summing to 7.3 min.", "r²SCAN single point, 4 runs (spin-polarised, light settings): from 8 s (34 atoms, 108 k-points) to 74 s (68 atoms, 64 k-points) on 16 vCPUs (AMD EPYC), summing to 2.7 min.", "r²SCAN single point (34 atoms, 256 k-points, spin-polarised): 6 s on one H100 GPU.", "r²SCAN relaxation (17 atoms, 6×6×6 k-mesh, spin-polarised, 4 steps): 16 s on 16 vCPUs (Intel Xeon).", "r²SCAN single point (34 atoms, 144 k-points, spin-polarised): 13 min on 32 vCPUs (AMD EPYC).", "r²SCAN single point with band energies (17 atoms, 8×8×8 k-mesh, bands at 47 k-points, spin-polarised): 14 s on 16 vCPUs (AMD EPYC).", "Together these used 8.2 vCPU-hours and 6 s of an H100."]}}